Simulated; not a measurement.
{"formula": "K2MgZnP2", "space_group": "Ibam", "property": "spin–orbit splittings at the band edges", "method": {"name": "r²SCAN with spin–orbit coupling", "program": "dft", "known_error": "In our tests on 11 semiconductors with no atom heavier than tellurium, r²SCAN's split-off energies were typically 5% under the measured ones (in Carrier and Wei, arXiv:cond-mat/0403409), while its gaps are usually too narrow, and its spin splittings have had only one test against measurement (Sakano et al., arXiv:1205.3005)."}, "notes": ["The bands, and so the gap, were made self-consistent with spin–orbit coupling, with no atom moved.", "The crystal has an inversion, which with time reversal keeps every level twofold, so no band's spins are split.", "Coordinates of k are in the reciprocal axes of the conventional cell.", "The remaining notes are on the crystal's structure and ground state.", "The gap in r²SCAN is typically 20 to 30% too narrow, by our tests."], "structure": {"cell": {"a": 6.083, "b": 15.189, "c": 6.129}, "sites": [["K", "8j", 0.2428, 0.3233, 0], ["Mg", "4a", 0, 0, 0.25], ["Zn", "4b", 0.5, 0, 0.25], ["P", "8j", 0.24, 0.5914, 0]], "relaxed_in": "r²SCAN", "starting_structure": "a calculated one from the Alexandria database"}, "values": {"r²SCAN_gap_without_the_coupling_eV": 1.64, "r²SCAN_gap_with_the_coupling_eV": 1.62, "valence_top_at": "zone-boundary point k = (0, 1, 0)", "conduction_bottom_at": "Γ", "valence_spin_splitting_meV": 0, "valence_spin_splitting_coefficient_α_eV_Å": 0, "conduction_spin_splitting_meV": 0, "conduction_spin_splitting_coefficient_α_eV_Å": 0}, "ground_state": {"method": "r²SCAN", "program": "dft", "energy_above_hull_meV_per_atom": 29, "magnetic_order": "none"}, "notes_on_the_results": {"notes": ["Without the coupling, neither edge is a threefold level that lies clear of the other bands, so no split-off energy is given."]}, "run_times": {"this_property": ["r²SCAN+SOC single point with band energies (12 atoms, 32 k-points, with a search for the band edges over many further k-points): 11 s on 16 vCPUs (Intel Xeon)."]}}